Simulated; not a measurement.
{"formula": "Pt5Al3", "space_group": "Pbam", "property": "Seebeck coefficient against doping and temperature", "of": {"carriers": "electrons"}, "method": {"name": "Boltzmann equation at a constant relaxation time, on r²SCAN's bands with spin–orbit coupling", "program": "The DFT code and BoltzTraP2 26.3.1", "known_error": "In our tests on six undoped semimetals at 300 K, it had the wrong sign in four, and missed the measured coefficients by 9 to 177 μV/K. In later tests with the DFT code on ScAs and WSi₂, whose bands overlap by over 1 eV, it had the right signs, and missed their small coefficients by up to 7 μV/K. Our only test on a doped crystal whose bands overlap by over 0.1 eV in r²SCAN was Cu₃SbSe₄, which is really a semiconductor, and there it missed measured coefficients by up to 340 μV/K."}, "notes": ["Each mass is that of one parabolic band with as many electrons and the same conductivity or Seebeck coefficient. Those are of the electrons alone, and count the undoped crystal's own among them.", "The values without an axis are for grains of all orientations side by side.", "While one sign of carrier conducts, the coefficient depends on how the relaxation time changes with energy, and not on its length. The second set of values has scattering in proportion to the density of states, which in doped crystals missed measurements by more, nearly always falling short, and sometimes had the wrong sign. Among undoped semimetals it had the measured sign in CoSi, NbP, NbAs, TaAs and ScAs, but on r²SCAN's bands not in Fe₂VAl.", "Doping only moves the Fermi level in the static crystal's bands, which is crude at 10²¹ per cm³. Phonon drag and polarons are left out, and whether the crystal can be so doped or so heated isn't calculated."], "caution": "Some of these results are doubtful; see the notes after them.", "structure": {"cell": {"a": 5.423, "b": 10.797, "c": 3.97}, "sites": [["Pt", "2a", 0, 0, 0], ["Pt", "4g", 0.0692, 0.2686, 0], ["Pt", "4h", 0.2076, 0.6073, 0.5], ["Al", "2c", 0, 0.5, 0], ["Al", "4h", 0.1834, 0.8606, 0.5]], "relaxed_in": "r²SCAN", "starting_structure": "a calculated one from the Materials Project"}, "values": {"seebeck_coefficient_microvolt_per_K": null}, "ground_state": {"method": "r²SCAN", "program": "dft", "energy_above_hull_meV_per_atom": 0, "magnetic_order": "none"}, "notes_on_the_results": {"notes": ["The interpolation misses further points by about 16 meV, which is more than our check allows. So the figures are only a guide, and aren't counted as this crystal's values.", "The undoped crystal's own electrons and holes change the coefficient by 10 μV/K or more up to 10²⁰ per cm³ at 300 K, up to 10²⁰ at 600 K and up to 10²¹ at 900 K, and the second set's often at heavier doping and lower temperature too. Those values hang on the overlap, and on giving electrons and holes the same relaxation time.", "The bands have an overlap of 2.55 eV, against an overlap of 2.64 eV without spin–orbit coupling. A narrow gap or an overlap can change much with the method, and these results with it.", "Within 0.3 eV of their bottom, the conduction bands have minima at the zone-boundary point k = (0, 0, 0.5) (one valley). Here k is in the reciprocal axes of the conventional cell. Valleys with a barrier of under 15 meV between them count as one.", "BoltzTraP2 interpolated the bands from 765 k-points that symmetry leaves distinct, and misses further points in and around the overlap by about 16 meV.", "If the real crystal has a gap, even HSE06 may leave it too narrow or closed, since the structure was relaxed without one, which can move the bonds that set it.", "The undoped values hang on the overlap, and the coefficient above all on the assumption that electrons and holes have the same relaxation time. At 300, 600 and 900 K the two sets disagree even in its sign, so the bands alone don't settle it.", "The highest power factor is sought among the dopings of 10¹⁷ to 10²¹ per cm³ that give the coefficient the carriers' own sign, and leave the Fermi level within 0.5 eV of the overlap. At 300, 600 and 900 K it is still rising at one of those limits. At 300, 600 and 900 K its coefficient is under 100 μV/K in size, so the carriers' own conduction of heat would leave a poor thermoelectric."]}, "run_times": {"this_property": ["r²SCAN+SOC single point with band energies, 7 runs (16 atoms, 216 k-points): from 38 s (bands at 42 k-points) to 63 s (bands at 118 k-points) on 16 vCPUs (AMD EPYC), summing to 6.7 min.", "BoltzTraP2, band interpolation and Boltzmann transport (16 atoms, 19 bands, 765 irreducible k-points): 24 s on 4 vCPUs (Intel Xeon).", "BoltzTraP2, band interpolation and search for valleys (16 atoms, 19 bands, 765 irreducible k-points): 16 s on 4 vCPUs (Intel Xeon).", "Together these used 1.8 vCPU-hours."]}}